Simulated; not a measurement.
{"formula": "Hf2Nb4C3As3", "space_group": "C2/c", "property": "relaxed structure and formation energy", "method": {"name": "r²SCAN", "program": "dft", "known_error": "On compounds other than oxides and halides in our tests, it missed measured formation enthalpies by 0.06 eV per atom and volumes by 1.6% on average. Its competing phases and elements may have used any of our builds. Put on one zero, their energies agreed within 0.13 meV per atom in nine of ten, but about one magnetic run in fifty ended in another state."}, "notes": ["A learned potential took the relaxation's first steps, and DFT finished it. No distortion of lower symmetry was looked for, except any that an order of spins or orbitals brings, so the crystal may be unstable against one.", "The values with spin–orbit coupling rest on a further run, with no atom moved. All the others leave it out.", "The hull is built from a list of measured and predicted phases of these elements, in the same method. Most of those were relaxed by a learned potential and then loosely by DFT, which in a few left the potential's cell as it was.", "In our tests the cohesive energies of 22 transition metals missed by 0.4 eV per atom on average, and a compound carries its elements' errors in proportion.", "The states at the Fermi level are averaged over about 0.1 eV.", "A label such as Nb1 counts that element's sites, in the structure's order.", "Our list of phases has no other structure of this formula, so none was compared."], "structure": {"cell": {"a": 10.098, "b": 5.839, "c": 12.497, "beta": 105.6}, "sites": [["Hf", "8f", 0.0493, 0.0829, 0.8987], ["Nb", "8f", 0.1144, 0.4167, 0.0935], ["Nb", "8f", 0.2189, 0.4167, 0.4066], ["C", "4c", 0.25, 0.25, 0], ["C", "8f", 0.0826, 0.2477, 0.4999], ["As", "4e", 0, 0.5746, 0.25], ["As", "8f", 0.1712, 0.0884, 0.2498]], "relaxed_in": "r²SCAN", "before_relaxation": {"source": "a calculated one from the Open Quantum Materials Database", "space_group": "C2/c", "cell": {"a": 10.097, "b": 5.839, "c": 12.626, "beta": 105.44}, "sites": [["Hf", "8f", 0.0496, 0.0831, 0.8994], ["Nb", "8f", 0.1145, 0.4162, 0.0933], ["Nb", "8f", 0.2192, 0.4166, 0.4067], ["C", "4c", 0.25, 0.25, 0], ["C", "8f", 0.0826, 0.248, 0.5], ["As", "4e", 0, 0.5748, 0.25], ["As", "8f", 0.171, 0.0877, 0.2499]]}}, "values": {"formation_energy_eV_per_atom": -0.89, "energy_above_hull_meV_per_atom": 1, "cohesive_energy_eV_per_atom": 6.72, "band_gap_eV": 0.0, "states_at_fermi_level_per_eV_per_atom": 0.25, "unenhanced_sommerfeld_coefficient_mJ_per_K2_per_mol_of_atoms": 0.58, "density_g_per_cm3": 9.26, "volume_Å3_per_atom": 14.78, "magnetic_order": "none", "formation_energy_with_spin_orbit_eV_per_atom": -0.891, "band_gap_with_spin_orbit_eV": 0.0, "states_at_fermi_level_with_spin_orbit_per_eV_per_atom": 0.25, "dimensions_of_bonding": 3, "is_polar": false, "nearest_neighbours_Å": {"Nb–C": 2.25, "Hf–C": 2.28, "Hf–As": 2.68}, "neighbours": {"Hf": "3 C (2 at 2.28 and 1 at 2.30 Å), 3 As at 2.68 Å, 8 Nb (2 at 3.05, 1 at 3.36 and 5 at 3.37 Å) and 2 Hf at 3.11 and 3.58 Å [HfC₃As₃ octahedron, angles 80 to 94°]", "Nb1 and Nb2": "3 C at 2.25 to 2.26 Å, 3 As at 2.69 Å, 5 Nb (2 at 2.97 and 3 at 3.37 Å) and 4 Hf at 3.05 to 3.37 Å [NbC₃As₃ octahedron, angles 76 to 97°]", "C1 and C2": "4 Nb at 2.25 to 2.26 Å and 2 Hf at 2.28 to 2.30 Å", "As1 and As2": "2 Hf at 2.68 Å and 4 Nb at 2.69 Å"}, "lowest_mixture_of_other_formulas": [{"formula": "Nb3CAs2", "space_group": "P6_3/mmc", "share_of_atoms": 0.429, "formation_energy_eV_per_atom": -0.782, "structure_is_from": "our own calculations"}, {"formula": "HfNbCAs", "space_group": "P-3m1", "share_of_atoms": 0.429, "formation_energy_eV_per_atom": -0.956, "structure_is_from": "OQMD"}, {"formula": "Hf5NbC6", "space_group": "C2/m", "share_of_atoms": 0.143, "formation_energy_eV_per_atom": -1.027, "structure_is_from": "Alexandria"}], "energy_above_that_mixture_meV_per_atom": 1}, "notes_on_the_results": {"notes": ["Through its 3 C and 3 As, Hf shares a face with 1 Hf, edges with 1 Hf and 8 Nb, and corners with 1 Hf (Hf–C–Hf 180°) and 8 Nb. Through its 3 C and 3 As, each Nb shares a face with 1 Nb, edges with 4 Hf and 5 Nb, and corners with 4 Hf and 5 Nb (Nb–C/As–Nb 140 to 180°).", "The formation energy is relative to hcp Hf, bcc Nb, graphite and black As (not its usual form).", "The relaxed crystal is itself among the listed phases, one from OQMD.", "No lower state came from starting with parallel spins."]}, "run_times": {"relaxation_and_ground_state": ["The learned potential PET-MAD, first guess at the structure, which DFT may not use (24 atoms): 11 s on 4 vCPUs (AMD EPYC).", "r²SCAN single point, 5 runs (24 atoms): from 13 s (100 k-points, spin-polarised, light settings) to 52 s (288 k-points) on 16 vCPUs, summing to 2.0 min.", "r²SCAN relaxation (24 atoms, 120 k-points, 5 steps): 22 s on 16 vCPUs (AMD EPYC).", "r²SCAN single point with band energies (24 atoms, 144 k-points, bands at 202 k-points): 34 s on 16 vCPUs (AMD EPYC).", "r²SCAN single point with density of states (24 atoms, 50 k-points, 400-point k-mesh for the density of states): 61 s on 16 vCPUs (Intel Xeon).", "r²SCAN+SOC single point with density of states (24 atoms, 50 k-points, 400-point k-mesh for the density of states): 2.4 min on 16 vCPUs (Intel Xeon).", "Together these used 1.7 vCPU-hours."]}}